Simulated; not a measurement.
{"formula": "LiBeN2H5F4", "space_group": "Pna2_1", "property": "dielectric response", "method": {"name": "r²SCAN perturbation theory, at 0 K", "program": "dft"}, "notes": ["Harmonic stretches of bonds to H lie several per cent above the real ones.", "Any group that turns in the real crystal, and would add to the static permittivity, is held here in one orientation.", "The indices and the reflectance, at normal incidence, hold well below the gap and above the vibrations, and the polarisability is by Clausius and Mossotti's relation. A single permittivity is a mean over directions, and the single index and the reflectance follow from the mean electronic permittivity. The principal indices are listed lowest first, and the birefringence is their spread.", "Tensors have x along a and y in the plane of a and b, and a Born tensor is that of the atom at its site's listed position, with a row for each direction of the field. An element's sites are numbered in the structure's order.", "The listed frequencies are harmonic, at Γ and transverse, with each degenerate set given once. Stability away from Γ wasn't calculated.", "The static permittivity is for a cell that keeps its shape, so it leaves out any part from a piezoelectric strain.", "The remaining notes are on the crystal's structure and ground state.", "The gap in r²SCAN is typically 20 to 30% too narrow, by our tests."], "structure": {"cell": {"a": 9.789, "b": 8.807, "c": 5.046}, "sites": [["Li", "4a", 0.1817, 0.0635, 0], ["Be", "4a", 0.158, 0.8712, 0.4995], ["N", "4a", 0.0222, 0.5868, 0.9861], ["N", "4a", 0.0562, 0.275, 0.4916], ["H", "4a", 0.0099, 0.5397, 0.8009], ["H", "4a", 0.0265, 0.1986, 0.349], ["H", "4a", 0.0463, 0.2265, 0.6766], ["H", "4a", 0.122, 0.6174, 0.0039], ["H", "4a", 0.1575, 0.3009, 0.4593], ["F", "4a", -0.0025, 0.8587, 0.4821], ["F", "4a", 0.195, 0.8868, 0.8003], ["F", "4a", 0.2029, 0.015, 0.3496], ["F", "4a", 0.2215, 0.7274, 0.3803]], "relaxed_in": "r²SCAN", "starting_structure": "a measured one from the Crystallography Open Database"}, "values": {"static_permittivity": 5.39, "electronic_permittivity": 2.02, "ionic_permittivity": 3.37, "refractive_index": 1.42, "principal_refractive_indices": [1.414, 1.424, 1.427], "birefringence": 0.012, "reflectance_below_the_gap": 0.03, "electronic_polarisability_Å3_per_formula_unit": 6.59, "static_permittivity_tensor": [[5.59, 0, 0], [0, 4.56, 0], [0, 0, 6.04]], "electronic_permittivity_tensor": [[2.0, 0, 0], [0, 2.03, 0], [0, 0, 2.04]], "born_charges_e": [{"site": "Li", "mean": 1.03, "tensor": [[1.0, -0.03, -0.02], [-0.02, 1.06, -0.01], [0, 0, 1.03]]}, {"site": "Be", "mean": 1.77, "tensor": [[1.74, 0.02, 0.02], [0.11, 1.8, -0.05], [0, 0.02, 1.78]]}, {"site": "N1", "mean": -0.52, "tensor": [[-0.35, -0.19, 0.04], [-0.12, -0.35, -0.1], [0, 0.06, -0.85]]}, {"site": "N2", "mean": -0.31, "tensor": [[-0.31, -0.11, 0.16], [-0.22, -0.15, 0], [0.07, 0.12, -0.48]]}, {"site": "H1", "mean": 0.44, "tensor": [[0.2, 0.11, 0.01], [0.14, 0.46, 0.36], [0.07, 0.37, 0.65]]}, {"site": "H2", "mean": 0.4, "tensor": [[0.34, 0.09, 0.06], [0.11, 0.28, 0.17], [0.09, 0.14, 0.59]]}, {"site": "H3", "mean": 0.49, "tensor": [[0.32, 0.07, -0.09], [0.08, 0.35, -0.28], [-0.1, -0.26, 0.8]]}, {"site": "H4", "mean": 0.33, "tensor": [[0.42, -0.06, 0.05], [-0.03, 0.2, 0], [0, -0.02, 0.36]]}, {"site": "H5", "mean": 0.47, "tensor": [[0.74, 0.17, -0.15], [0.13, 0.28, -0.05], [-0.16, -0.07, 0.38]]}, {"site": "F1", "mean": -1.08, "tensor": [[-1.27, -0.02, -0.05], [-0.09, -0.82, -0.04], [-0.09, -0.08, -1.16]]}, {"site": "F2", "mean": -1.03, "tensor": [[-1.01, 0.06, -0.22], [-0.01, -0.86, -0.03], [-0.17, -0.03, -1.23]]}, {"site": "F3", "mean": -1.01, "tensor": [[-0.91, -0.11, 0.01], [-0.08, -1.15, 0.19], [0.04, 0.16, -0.96]]}, {"site": "F4", "mean": -0.98, "tensor": [[-0.92, 0.17, 0.04], [0.15, -1.11, -0.1], [0.06, -0.13, -0.9]]}], "infrared_active_frequencies_cm-1": [60, 72, 76, 82, 87, 96, 98, 106, 113, 118, 124, 126, 130, 134, 139, 146, 158, 166, 169, 173, 182, 189, 190, 206, 206, 215, 227, 236, 248, 253, 256, 268, 268, 276, 303, 311, 314, 324, 332, 338, 347, 352, 364, 366, 368, 373, 384, 413, 418, 426, 432, 464, 493, 500, 501, 514, 531, 535, 568, 575, 613, 628, 637, 754, 754, 770, 798, 815, 819, 847, 848, 891, 1002, 1005, 1005, 1128, 1135, 1141, 1146, 1178, 1180, 1282, 1291, 1294, 1463, 1477, 1480, 1575, 1577, 1582, 1633, 1638, 1639, 1674, 1676, 1684, 1693, 1697, 1699, 3193, 3234, 3237, 3247, 3265, 3269, 3287, 3295, 3301, 3341, 3342, 3346, 3503, 3507, 3508], "permittivity_that_each_adds": [0.01, 0.16, 0.02, 0.0, 0.05, 0.0, 0.01, 0.02, 0.11, 0.12, 0.11, 0.0, 0.03, 0.12, 0.0, 0.11, 0.02, 0.08, 0.0, 0.04, 0.02, 0.09, 0.01, 0.02, 0.43, 0.48, 0.02, 0.01, 0.0, 0.01, 0.02, 0.01, 0.16, 0.0, 0.0, 0.01, 0.03, 0.01, 0.0, 0.05, 0.01, 0.02, 0.08, 0.03, 0.02, 0.02, 0.02, 0.04, 0.03, 0.01, 0.06, 0.0, 0.01, 0.07, 0.05, 0.0, 0.04, 0.04, 0.0, 0.0, 0.0, 0.01, 0.01, 0.1, 0.02, 0.0, 0.08, 0.01, 0.01, 0.0, 0.09, 0.0, 0.01, 0.0, 0.0, 0.0, 0.0, 0.0, 0.0, 0.0, 0.0, 0.0, 0.0, 0.0, 0.0, 0.0, 0.0, 0.0, 0.0, 0.0, 0.0, 0.0, 0.0, 0.0, 0.0, 0.0, 0.0, 0.0, 0.0, 0.01, 0.0, 0.0, 0.01, 0.0, 0.0, 0.0, 0.01, 0.0, 0.0, 0.0, 0.0, 0.0, 0.0, 0.0], "other_optical_frequencies_cm-1": [62, 92, 101, 112, 120, 147, 165, 185, 203, 219, 233, 250, 271, 306, 334, 361, 380, 411, 467, 496, 514, 613, 773, 814, 893, 1005, 1139, 1146, 1283, 1469, 1578, 1633, 1676, 1710, 3193, 3247, 3299, 3352, 3511], "highest_polar_longitudinal_frequency_cm-1": 3510}, "measured": ["Measured: refractive index 1.3985 (single crystal, at 644 nm, least principal value).", "Measured: refractive index 1.4038 (single crystal, at 644 nm, greatest principal value).", "Measured: refractive index 1.4054 (single crystal, at 577 nm, greatest principal value)."], "ground_state": {"method": "r²SCAN", "program": "dft", "energy_above_hull_meV_per_atom": 107, "magnetic_order": "none"}, "notes_on_the_results": {"notes": ["Of the 3.37 that the ions add to the mean permittivity, 0.48 comes from the vibration at 215 cm⁻¹ (kinetic energy 45% N, 38% F and 17% H) and 0.43 from that at 206 cm⁻¹ (43% N, 41% F and 14% H). The lowest vibration that adds 0.1 or more is at 72 cm⁻¹ (60% F, 26% N and 10% H), and adds 0.16. The polar vibrations' mean frequency, weighted by what each adds and taken over inverse squares, is 167 cm⁻¹.", "The lowest optical vibration's kinetic energy is 79% F, and the highest one's 93% H."], "on_the_method": {"known_error": "In our tests against measurements, in r²SCAN, electronic permittivities of main-group and closed-shell compounds were typically 4% too high (65 crystals), and static ones under 20 were 4% off (85, mostly measured at room temperature), but no tested crystal was molecular or hydrogen-bonded."}}, "run_times": {"this_property": ["r²SCAN DFPT Γ-point phonons, permittivity and Born charges with their ground state (52 atoms, 24 k-points, further k-points of its own for the field's response): 70 s on 16 vCPUs (AMD EPYC)."]}}